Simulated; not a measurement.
{"step": "CH4* → CH3* + H*", "face": "Mo(110)", "about": "Part of a network of reactions for the thermal atomic layer deposition of Mo on itself. The slab was cut from the crystal at rev-vdW-DF2's lattice (a = 3.149 Å), and is 6.7 Å thick, with its lowest 50% of atoms held. In rev-vdW-DF2's tests of this slab with Cl, CO and an adatom, a finer k-mesh than the energies' moved an energy of adsorption by up to 0.03 eV (1.5%), a wider cell (where the site was the same) by 0.02 eV (0.8%), and more held layers by 0.02 eV (0.9%), where the percentages are of those energies' mean size. ", "method": "Plane-wave PAW DFT in our DFT code. rev-vdW-DF2 made the structures and vibrations, from starts that learned potentials proposed, and r²SCAN+rVV10, optB88-vdW and RPBE are single points on those structures. optB88-vdW is close kin to rev-vdW-DF2, so their agreement shows little, and RPBE has no dispersion, so it binds large fragments too weakly. A star marks what is adsorbed. Each fragment is alone in its cell on a clean face, where a film that grows is crowded and rough. Energies are electronic, with no zero-point energy unless they say so. The slab is Mo64, with its lowest 32 atoms held, in a cell of 1.12 nm² by 25 Å, with a dipole correction. Its k-mesh is 2×2 shifted for structures and 3×3 for energies, which are extrapolated from a Gaussian smearing of 0.2 eV. Each energy had a search for lower electronic states. rev-vdW-DF2's also tested for a magnet, and the other methods have spin only where it found one. Wavenumbers are with the slab held still, so by the reduced mass the stretch of a bond to one of its atoms is too low, by up to about half where that atom is much the lighter. Reactants and products are each at their lowest found, and apart, from runs that aren't among those timed here. Free molecules and solids were relaxed in rev-vdW-DF2 too, in cells and meshes of their own, and each method has one cutoff for them and the slab. Atoms count as bonded within 1.22 times the sum of their covalent radii plus 0.1 Å, and hollows of different stacking aren't told apart.", "search": "The learned potential PET-MAD began 18 scans and 40 guesses with the bonds half made, and refined the lowest, which it also tried at 24 other places. Another learned potential climbed from 32 copies of the lowest tops. DFT tried 3 of the lowest paths, and a lower one may exist. Moves between sites and conformers are taken to be faster than the step. One calculator jumped between all these structures, which is the likely cause of any warning on its trajectory's energy.", "known_errors": ["Against 15 barriers of small molecules on Ru, Rh, Ir and NiAl, derived from measurements (three are those of functionals that match molecular beams, one of them RPBE), the mean absolute error was 0.41 eV (46% of the mean size) in rev-vdW-DF2, 0.50 (55%) in r²SCAN+rVV10, 0.35 (39%) in optB88-vdW and 0.16 (18%) in RPBE. On average rev-vdW-DF2 put the 7 from the gas 0.56 eV (77%) too low, the 5 splittings on the surface 0.29 eV (31%) too low and the 3 recombinations 0.28 eV (22%) too high. In rev-vdW-DF2, 29 differences between them of over 0.2 eV (0.87 on average) were 58% off, and 86% had the right sign. So rev-vdW-DF2 missed our pass mark (0.2 eV and 25%, with differences under 50% off and 85% right in sign). RPBE met it. Trends between faces are barely tested. No measured case had a halogen, a precursor or a large ligand, or was on Mo or a silicide.", "A random 162 steps were searched again on PET-MAD alone, about three times as hard and from another seed. In rev-vdW-DF2 its top was over 0.1 eV lower (about 14% of a typical barrier) in 24, and that much higher in 11. Only 10 of the lower ones were converged saddles that lead to the products, and those were at most 0.5 eV lower.", "As a test of the program alone, VASP made r²SCAN+rVV10 single points on the same structures for 1099 steps of smaller fragments without spin. Its barriers differed from our DFT code's by a mean 0.004 eV (0.6% of their mean size), and by at most 0.03."], "outcome": "The top is a saddle that was converged on DFT's forces, with a negative curvature along its mode. DFT relaxations from its two sides gave the structures before and after it. Those could stop at 0.05 eV/Å, so either may be a shelf and no true minimum.", "top_above_the_reactants_eV": {"rev-vdW-DF2": 0.69, "r²SCAN+rVV10": 0.65, "optB88-vdW": 0.8, "RPBE": 1.06, "range": "0.41 eV, 51% of their mean size (0.15 eV without RPBE)"}, "top_above_the_free_molecule_eV": {"rev-vdW-DF2": 0.57, "r²SCAN+rVV10": 0.49, "optB88-vdW": 0.65, "RPBE": 1.14, "range": "0.65 eV, 91% of their mean size (0.16 eV without RPBE)", "signs": "agree"}, "reaction_energy_eV": {"rev-vdW-DF2": -0.81, "r²SCAN+rVV10": -0.96, "optB88-vdW": -0.68, "RPBE": -0.33, "range": "0.63 eV, 91% of their mean size (0.28 eV without RPBE)", "signs": "agree"}, "rates": {"about": "By transition-state theory, at kT/h over the highest in free energy of the top and the two sides, with no tunnelling, diffusion or count of equivalent paths. Where two fragments meet, a constant is per site, and is to be multiplied by both coverages. The adsorbate's atoms vibrate harmonically on a rigid slab, with imaginary modes and those under 50 cm⁻¹ raised to that, which understates the entropy of what is loosely bound.", "°C": [200, 300, 400], "forward": {"rev-vdW-DF2_zero_point_change_to_the_top_eV": -0.15, "rev-vdW-DF2_prefactor_over_the_top_at_300_°C_per_s": "6.0e+09", "log10_rate_constant_per_s": {"rev-vdW-DF2": [4.1, 5.1, 5.7], "r²SCAN+rVV10": [4.5, 5.4, 6.0], "optB88-vdW": [2.9, 4.0, 4.9], "RPBE": [0.2, 1.8, 3.0], "range": [4.3, 3.6, 3.0], "range_without_RPBE": [1.6, 1.4, 1.1]}}, "backward": {"rev-vdW-DF2_zero_point_change_to_the_top_eV": -0.01, "rev-vdW-DF2_prefactor_over_the_top_at_300_°C_per_s": "2.9e+13", "log10_rate_constant_per_s": {"rev-vdW-DF2": [-2.4, 0.4, 2.4], "r²SCAN+rVV10": [-3.6, -0.6, 1.6], "optB88-vdW": [-2.3, 0.5, 2.5], "RPBE": [-1.3, 1.3, 3.2], "range": [2.3, 1.9, 1.6], "range_without_RPBE": [1.3, 1.1, 0.9]}}, "from_the_gas": {"about": "Of an ideal gas that is trapped at every collision, and then either leaves or takes this step, on 15 sites a nm².", "collisions_per_site_and_s_at_10_Pa": [20000.0, 18000.0, 17000.0], "log10_chance_per_collision": {"rev-vdW-DF2": [-7.1, -6.2, -5.5], "r²SCAN+rVV10": [-6.3, -5.5, -4.9], "optB88-vdW": [-7.9, -6.9, -6.1], "RPBE": [-13.2, -11.2, -9.8], "range": [6.9, 5.7, 4.9], "range_without_RPBE": [1.6, 1.4, 1.2]}}}, "in_rev-vdW-DF2": {"apart": {"CH4*": "no bond to the slab", "CH3*": "C to 3 Mo", "H*": "H to 3 Mo"}, "along_the_path": {"before": {"eV_against_the_top_on_the_structures_mesh": -0.63, "parting_C1–H2_Å": 1.1, "bonded": "no bond to the slab"}, "top": {"eV_against_the_top_on_the_structures_mesh": 0.0, "parting_C1–H2_Å": 1.37, "bonded": "C to 2 Mo; H to 1 Mo (×2)"}, "after": {"eV_against_the_top_on_the_structures_mesh": -1.52, "parting_C1–H2_Å": 2.83, "bonded": "C to 3 Mo; H to 3 Mo"}}, "at_the_top": {"bonds_to_the_slab_Å": {"C1–Mo(s)": [2.47, 2.59], "H2–Mo(s)": [1.89], "H3–Mo(s)": [2.06]}, "own_bonds_Å": {"C1–H2": 1.37, "C1–H3": 1.15, "C1–H4": 1.1, "C1–H5": 1.1}, "bader_charge_e": -0.33, "bader_charges_e": {"C1": -0.32, "H2": -0.09, "H3": -0.03, "H4": 0.06, "H5": 0.05}, "work_function_eV": {"clean": 4.84, "with_it": 4.48}, "d_band_centre_of_the_bonded_atoms_when_clean_eV": -0.21, "largest_move_of_a_slab_atom_Å": 0.08, "wavenumbers_cm-1": "1002i 117 175 278 362 389 705 931 1201 1261 1430 1575 2426 2937 2996", "structure_Å": "C1 0.00 0.00 2.16; H2 1.10 -0.35 1.42; H3 -0.77 0.84 2.07; H4 0.71 0.39 2.91; H5 -0.54 -0.85 2.60; Mo(s) 0.19 -1.29 0.06; Mo(s) -0.81 1.27 0.05"}}, "notes": ["No barrier was sought between the gas and its adsorbed state."], "run_times": ["a search for a fragment's poses with the learned potential PET-MAD (69 atoms): 57 s on 16 vCPUs (AMD EPYC).", "a search for a step's saddles with the learned potential PET-MAD (69 atoms): 459 s on 16 vCPUs (AMD EPYC).", "rev-vdW-DF2 search for a saddle and its ends in our DFT code, with the learned potential PET-MAD choosing the steps (69 atoms): 970 s on 16 vCPUs (AMD EPYC).", "rev-vdW-DF2 relaxation of a slab in our DFT code (64 atoms): 29 s on 16 vCPUs (AMD EPYC).", "rev-vdW-DF2 single point on a slab in our DFT code, with a search for lower electronic states, 3 runs (64 to 69 atoms): 20 to 281 s each on 16 vCPUs (AMD EPYC).", "r²SCAN+rVV10 single point on a slab in our DFT code, with a search for lower electronic states, 2 runs (64 to 69 atoms): 166 to 173 s each on 16 vCPUs (AMD EPYC).", "optB88-vdW single point on a slab in our DFT code, with a search for lower electronic states, 2 runs (64 to 69 atoms): 41 to 51 s each on 16 vCPUs (AMD EPYC).", "RPBE single point on a slab in our DFT code, with a search for lower electronic states, 2 runs (64 to 69 atoms): 45 to 47 s each on 16 vCPUs (AMD EPYC).", "searches for saddles and their ends with a learned potential, and not DFT (69 atoms): 14 s on one shared H100.", "rev-vdW-DF2 force constants of an adsorbate by finite differences in our DFT code (69 atoms): 477 s on 16 vCPUs (AMD EPYC)."]}